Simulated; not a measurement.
{"formula": "CdS", "space_group": "F-43m", "property": "relaxed structure and ground state", "method": {"name": "SCAN", "program": "VASP 6.6.1", "in_general": "The crystal is relaxed with density functional theory in VASP, a plane-wave PAW code, using SCAN, a meta-GGA functional, with spin. DFT starts from a learned potential's guess (PET-MAD or PET-OMat) where that lies near the starting structure, and from the starting structure too where the guess goes far. A few collinear magnetic orders are tried wherever a moment survives, and the relaxation keeps the starting symmetry unless such an order lowers it. All this is at 0 K, for perfectly ordered crystals, without zero-point energy, spin–orbit coupling, a Hubbard U or long-range dispersion forces. VASP gives the energies, forces and stresses, and our own optimiser moves the atoms and the cell, with the stress corrected for the finite cutoff."}, "structure": {"cell": {"a": 5.859}, "sites": [["Cd", "4a", 0, 0, 0], ["S", "4c", 0.25, 0.25, 0.25]], "relaxed_in": "SCAN", "starting_structure": "a measured one from the Crystallography Open Database", "before_relaxation": {"space_group": "F-43m", "cell": {"a": 5.81}, "sites": [["Cd", "4a", 0, 0, 0], ["S", "4c", 0.25, 0.25, 0.25]]}}, "values": {"volume_Å3_per_atom": 25.15, "density_g_per_cm3": 4.77, "formation_energy_eV_per_atom": -0.782, "band_gap_eV": 1.48, "least_direct_gap_eV": 1.48, "magnetic_order": "none"}, "measured": ["Measured at an unlisted temperature: a = 5.810 Å (Angewandte Chemie (German Edition) 46, 538, 1933; COD 1011251). Cells that old were often given in kX units, and so may be 0.2% too short. The relaxed volume is 2.5% larger."], "notes_on_the_results": {"notes": ["Relaxed CdS: space group F-43m, 2 atoms in the primitive cell, 25.15 Å³ per atom, 4.77 g/cm³", "Neighbours: Cd has 4 S at 2.54 Å [CdS₄ tetrahedron]. S has 4 Cd at 2.54 Å.", "Formation energy: −0.782 eV per atom, from hcp Cd (space group P6_3/mmc) and orthorhombic S₈ (space group Fddd).", "Magnetism: no moments survive from a start with parallel spins.", "Band gap (SCAN): 1.48 eV, direct, at Γ."]}, "run_times": {"this_calculation": ["VASP, SCAN single point, 2 runs (2 atoms): 34 s (5×5×5 k-mesh, spin-polarised, light settings) and 36 s (7×7×7 k-mesh) on 4 vCPUs (AMD EPYC).", "The learned potential PET-OMat, finite-difference Hessian to precondition DFT's relaxation (2 atoms): 8 s on 4 vCPUs (AMD EPYC).", "VASP, SCAN relaxation (2 atoms, 5×5×5 k-mesh, 3 steps): 71 s on 4 vCPUs (AMD EPYC).", "VASP, SCAN single point with band energies (2 atoms, 6×6×6 k-mesh, bands at 47 k-points): 83 s on 4 vCPUs (AMD EPYC).", "Together these used 15 vCPU-minutes."]}}